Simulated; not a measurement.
{"subject": "Diffusion of one Fe adatom on Pt(100)", "series": ["Adatoms on Pt(100), in which the adatom changes", "Fe adatoms on metals' fcc (100) faces, in which the substrate's metal changes"], "substrate": "The cell has Pt₈₀ and one adatom, in 11.10 × 11.10 Å at 90°, and is 23.4 Å high. It was cut from the fcc crystal (a = 3.926 Å in r²SCAN+rVV10), with close-packed rows along x, and its lowest 32 atoms are held. The clean slab was relaxed in each semilocal method, also from one random shake, which found nothing lower by over 0.02 eV. No other reconstruction was tried, whatever the real face does.", "method": {"r²SCAN+rVV10": "Plane-wave PAW in the DFT code, with a cutoff of 570 eV (the middle of a smooth one), 3 × 3 k-points centred on Γ, Gaussian smearing of 0.15 eV extrapolated to zero, and a dipole correction. Spin is collinear, with a free moment. Each site and saddle is converged to 0.03 eV/Å on DFT's own forces, and each saddle's DFT curvature along its path is negative or nearly zero, unless a doubt says otherwise. Forces had an SCF tolerance of 1e-6 eV an atom, which is looser than the default. Each energy had the default, and the program's search for lower electronic states.", "PBEsol": "Converged in the same way at its own lattice constant (-0.2%), with a cutoff of 420 eV. Its points began at r²SCAN+rVV10's, and it had no search of its own for other sites or paths.", "RPBE": "Converged in the same way at its own lattice constant (+1.7%), with a cutoff of 420 eV. Its points began at r²SCAN+rVV10's, and it had no search of its own for other sites or paths.", "search": "The learned potential PET-OMat-S v1.0.0, corrected to this case's 26 r²SCAN+rVV10 points, proposed the structures. From 5 unlike places it found 1 site and traced 1 path between sites, and 2 exchanges with one surface atom, of which DFT followed the lowest if it came within about 0.6 eV of the hops. Every energy here is DFT's, but which sites a saddle joins, and the stability of each point in other directions, rest on that corrected potential.", "left_out": "The energies have no zero-point or thermal part, and no spin–orbit coupling. The cell is neutral, and the surface has no defects but those named."}, "known_errors": ["Against 87 measured barriers on flat faces, mostly of metals, r²SCAN+rVV10's median error is 26% (0.08 eV), more often too high than too low, which misses our mark of 20%. Between cases that share an adatom or a substrate and differ by over 0.1 eV, it has the right order in 169 of 186 pairs, with a mean error of 47% of the mean difference. The measurements have errors too, and those of different laboratories sometimes differ severalfold. On the 67 that all three have, the median errors are 25% in r²SCAN+rVV10, 26% in PBEsol and 19% in RPBE.", "Against 26 measured adsorption energies of metal atoms, nearly all on metals, r²SCAN+rVV10's median error is 26% (0.53 eV; always guessing the measured median gives 15%), and it binds too strongly in 21. That misses our mark of 10%.", "A harder search from other starts, begun on another potential, was made for 24 random cases of this sort. It changed none of 31 barriers by over 0.03 eV, and 2 more had a value in only one of the searches. Rearranged structures are only met by chance, and it met one over 0.1 eV below the usual search's lowest in 1 of those cases. In one its lowest site was 1.6 eV (20%) higher.", "In 15 random cases on flat metals, two more layers with a finer k-mesh and more vacuum changed barriers by a mean of 0.01 eV (2% of their mean size) and at most 0.03 eV, and adsorption energies by a mean of 0.04 eV (1% or less of their mean size) and at most 0.14 eV. In 1 case the larger cell gave no barrier. In one more the two cells' lowest sites were unlike structures, 2.8 eV apart.", "In 11 random cases on flat metals, a wider cell changed barriers by a mean of 0.01 eV (3% of their mean size) and at most 0.07 eV, and adsorption energies by a mean of 0.04 eV (1% of their mean size) and at most 0.11 eV. In one more the two cells' lowest sites were unlike structures, 1.1 eV apart."], "meanings": "An adsorption energy is from the clean slab and the free atom, and is negative where the atom binds. A barrier for hopping is the highest saddle on the lowest route that was found from the adatom's lowest site to a copy of it, less that site's energy. A structure counts as rearranged, and not as a site, if an atom of the slab has left its place, or if the adatom lies over 2 Å below where it would touch the slab from above (by covalent radii). In an exchange the adatom takes a surface atom's place, and that atom becomes the adatom. Its barrier also counts from the lowest site.", "energies_eV": {"barrier for hopping, in the easiest direction": {"r²SCAN+rVV10": 1.295, "PBEsol": 1.236, "RPBE": 1.103}, "barrier for exchange with a surface atom": {"r²SCAN+rVV10": 0.682, "PBEsol": 0.707, "RPBE": 0.492}, "adsorption energy": {"r²SCAN+rVV10": -5.677, "PBEsol": -5.914, "RPBE": -4.712}}, "agreement_between_methods": ["The barrier for hopping spans 0.192 eV among these 3 methods, or 16% of their mean size.", "The adsorption energy spans 1.202 eV among these 3 methods, or 22% of their mean size.", "Of the easiest hop and exchange, exchange is lower in r²SCAN+rVV10, PBEsol and RPBE.", "They agree on the sign of each energy that more than one of them gives."], "rates_per_second": {"about": "At 25, 100, 250 and 400 °C, for crossing one copy of that saddle from the site that its barrier counts from, by transition-state theory with no tunnelling or recrossing. Every method takes r²SCAN+rVV10's prefactors, which treat the adatom alone, on a held slab, as a quantum harmonic oscillator. The prefactors haven't been checked against measurements, and an error of 0.1 eV in a barrier changes a rate 49-fold at 25 °C and 5.6-fold at 400 °C.", "hopping, in the easiest direction": {"prefactor": "4.5e12, 4.5e12, 4.5e12, 4.4e12 (from vibrations of 5.6, 5.6 and 6.4 THz at the site, and 6.2 and 7.4 THz across the saddle)", "r²SCAN+rVV10": "5.8e-10, 1.4e-5, 1.5e0, 9.0e2", "PBEsol": "5.8e-9, 9.1e-5, 5.5e0, 2.5e3", "RPBE": "1.0e-6, 5.7e-3, 1.1e2, 2.5e4", "fastest_over_slowest": "1.8e3, 3.9e2, 71, 27"}, "exchange with a surface atom": {"prefactor": "4.5e12, 4.5e12, 4.5e12, 4.4e12 (assumed to be that for hopping in the easiest direction, so these rates may be tenfold off or more)", "r²SCAN+rVV10": "1.3e1, 2.8e3, 1.2e6, 3.5e7", "PBEsol": "5.0e0, 1.3e3, 6.9e5, 2.3e7", "RPBE": "2.2e4, 1.0e6, 8.1e7, 9.2e8", "fastest_over_slowest": "4.3e3, 8.0e2, 1.2e2, 41"}}, "routes_in_r²SCAN+rVV10": {"barrier for hopping, in the easiest direction": "Routes of this height span the whole plane. On the corrected potential one of them has 1 move, of 2.8 Å, and advances by (-2.8, 0.0) Å.", "barrier for exchange with a surface atom": "On the corrected potential the Pt atom that is pushed out ends 3.7 Å from where the adatom was."}, "sites_and_saddles_in_r²SCAN+rVV10": {"lowest site": {"place": "a fourfold hollow", "nearest_neighbours_A": "4 Pt at 2.44", "height_over_the_clean_slab's_outermost_atom_A": 1.45, "most_displaced_atom_of_the_slab": "Pt, by 0.13 Å", "adatom's_Bader_charge_e": 0.86, "adatom's_Hirshfeld_moment_muB": 3.69, "cell's_moment_muB": 6.01, "change_in_the_work_function_eV": -0.44, "atoms_around_the_adatom_A": "Fe 0.00 0.00 0.00; Pt -1.44 -1.44 -1.34; Pt -1.44 1.44 -1.34; Pt 1.45 -1.44 -1.34; Pt 1.45 1.45 -1.34; Pt 0.00 0.00 -3.30"}, "saddle of the hop": {"energy_over_the_lowest_site_eV": 1.295, "place": "a bridge", "nearest_neighbours_A": "2 Pt at 2.30", "height_over_the_clean_slab's_outermost_atom_A": 1.76, "most_displaced_atom_of_the_slab": "Pt, by 0.18 Å", "adatom's_Bader_charge_e": 0.8, "adatom's_Hirshfeld_moment_muB": 3.78, "cell's_moment_muB": 5.76, "change_in_the_work_function_eV": -0.68, "adatom's_rough_share_of_the_motion_along_the_path": 0.93, "atoms_around_the_adatom_A": "Fe 0.00 0.00 0.00; Pt 0.00 -1.56 -1.69; Pt 0.00 1.56 -1.69; Pt -2.77 1.39 -1.72; Pt -2.77 -1.39 -1.72; Pt 2.77 -1.39 -1.72; Pt 2.77 1.40 -1.72; Pt -1.37 0.00 -3.62; Pt 1.37 0.00 -3.62"}, "saddle of the exchange": {"energy_over_the_lowest_site_eV": 0.682, "nearest_neighbours_A": "1 Pt at 2.36, 2 Pt at 2.40, 2 Pt at 2.65", "height_over_the_clean_slab's_outermost_atom_A": 0.84, "most_displaced_atom_of_the_slab": "Pt, by 1.45 Å, with its neighbours 1 Fe at 2.36, 2 Pt at 2.52 Å", "adatom's_Bader_charge_e": 0.9, "adatom's_Hirshfeld_moment_muB": 3.52, "cell's_moment_muB": 4.74, "change_in_the_work_function_eV": -0.13, "adatom's_rough_share_of_the_motion_along_the_path": 0.18, "atoms_around_the_adatom_A": "Fe 0.00 0.00 0.00; Pt -1.66 -1.66 0.20; Pt 2.00 -1.09 -0.76; Pt -1.09 2.00 -0.76; Pt 1.79 1.79 -0.75; Pt 0.38 0.38 -2.59; Pt -2.30 0.43 -2.66; Pt 0.43 -2.30 -2.66; Pt -0.87 -3.84 -0.81; Pt -3.84 -0.87 -0.81; Pt -2.28 -2.28 -2.67"}, "end of the exchange": {"nearest_neighbours_A": "1 Pt at 2.45, 1 Pt at 2.60, 2 Pt at 2.66, 2 Pt at 2.67, 1 Pt at 2.80", "height_over_the_clean_slab's_outermost_atom_A": 0.02, "most_displaced_atom_of_the_slab": "Pt, by 2.34 Å, with its neighbours 1 Fe at 2.45, 1 Pt at 2.57, 1 Pt at 2.58, 1 Pt at 2.70 Å", "place": "in the place of the atom that it pushed out", "adatom's_Bader_charge_e": 0.99, "adatom's_Hirshfeld_moment_muB": 3.53, "cell's_moment_muB": 6.44, "change_in_the_work_function_eV": -0.24, "atoms_around_the_adatom_A": "Fe 0.00 0.00 0.00; Pt -1.36 -1.36 1.52; Pt 1.25 1.25 -1.91; Pt 2.66 -0.11 -0.01; Pt -0.10 2.66 -0.01; Pt -1.48 1.22 -1.85; Pt 1.22 -1.48 -1.85; Pt -1.48 -1.48 -1.85; Pt -3.02 -0.07 0.04; Pt -0.07 -3.03 0.04; Pt 2.67 2.67 -0.02; Pt -0.12 -0.12 -3.87; Pt -2.90 2.68 0.00; Pt 2.68 -2.90 -0.01; Pt -2.94 -2.94 0.02"}}, "clean_surface": {"work_function_eV": {"r²SCAN+rVV10": 5.83, "PBEsol": 5.8, "RPBE": 5.51}, "top_layer's_d_band_centre_from_the_Fermi_level_eV": {"r²SCAN+rVV10": {"Pt": -2.22}}}, "free_atom": {"moment_muB": {"r²SCAN+rVV10": 4.0, "PBEsol": 4.0, "RPBE": 4.0}}, "run_times": ["r²SCAN+rVV10 relaxation of a bulk metal in the DFT code (1 atoms): 10 s on 8 vCPUs (AMD EPYC).", "r²SCAN+rVV10 relaxation of a clean slab (80 atoms): 942 s on 16 vCPUs (AMD EPYC).", "search for sites and paths on the learned potential PET-OMat-S v1.0.0 (81 atoms): 111 s on 8 vCPUs (AMD EPYC).", "r²SCAN+rVV10 single points that steer the search in the DFT code, 4 runs (81 atoms): 16 to 25 s each on one H100.", "search for sites and paths on the learned potential PET-OMat-S v1.0.0, corrected to the DFT points so far, 3 runs (81 atoms): 111 to 150 s each on 8 vCPUs (AMD EPYC, Intel Xeon).", "r²SCAN+rVV10 points that settle a minimum, and its search for lower states, in the DFT code, 2 runs (81 atoms): 52 to 81 s each on one H100.", "r²SCAN+rVV10 points that settle a saddle, and its search for lower states, in the DFT code, 2 runs (81 atoms): 103 to 173 s each on one H100.", "r²SCAN+rVV10 single point of a clean slab, with the search for lower states, in the DFT code (80 atoms): 872 s on 16 vCPUs (AMD EPYC).", "r²SCAN+rVV10 states of a free atom in the DFT code (1 atoms): 213 s on 8 vCPUs (AMD EPYC).", "r²SCAN+rVV10 single points for the adatom's vibrations in the DFT code, 2 runs (81 atoms): 48 to 58 s each on one H100.", "PBEsol relaxation of a bulk metal in the DFT code (1 atoms): 7 s on 8 vCPUs (AMD EPYC).", "PBEsol relaxation of a clean slab, 2 runs (80 atoms): 21 to 359 s each on 16 vCPUs (AMD EPYC).", "PBEsol single point of a clean slab, with the search for lower states, in the DFT code (80 atoms): 288 s on 16 vCPUs (AMD EPYC).", "PBEsol states of a free atom in the DFT code (1 atoms): 20 s on 8 vCPUs (AMD EPYC).", "PBEsol points that settle a minimum, and its search for lower states, in the DFT code (81 atoms): 29 s on one H100.", "PBEsol points that settle a saddle, and its search for lower states, in the DFT code, 2 runs (81 atoms): 35 to 55 s each on one H100.", "RPBE relaxation of a bulk metal in the DFT code (1 atoms): 8 s on 8 vCPUs (AMD EPYC).", "RPBE relaxation of a clean slab, 2 runs (80 atoms): 20 to 306 s each on 16 vCPUs (AMD EPYC).", "RPBE single point of a clean slab, with the search for lower states, in the DFT code (80 atoms): 298 s on 16 vCPUs (AMD EPYC).", "RPBE states of a free atom in the DFT code (1 atoms): 76 s on 8 vCPUs (AMD EPYC).", "RPBE points that settle a minimum, and its search for lower states, in the DFT code (81 atoms): 31 s on one H100.", "RPBE points that settle a saddle, and its search for lower states, in the DFT code, 2 runs (81 atoms): 36 to 70 s each on one H100."]}